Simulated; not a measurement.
{"formula": "YNi", "space_group": "Pnma", "property": "relaxed structure and ground state", "method": {"name": "PBE0", "program": "dft", "in_general": "The crystal is relaxed with density functional theory in a plane-wave PAW code, using PBE0, a hybrid functional with a quarter of exact exchange, with spin. DFT starts from a learned potential's guess (PET-MAD or PET-OMat) where that lies near the starting structure, and from the starting structure too where the guess goes far. A few collinear magnetic orders are tried wherever a moment survives, and the relaxation keeps the starting symmetry unless such an order lowers it. All this is at 0 K, for perfectly ordered crystals, without zero-point energy, spin–orbit coupling, a Hubbard U or long-range dispersion forces. Here r²SCAN relaxes each crystal first and searches its magnetic orders. PBE0 then relaxes it again on a coarser k-mesh, and its energy is corrected to the usual mesh by the change that r²SCAN shows between the two. In HSE06, where we tested it, that leaves an error of about 2 meV per atom in an insulator, and up to 20 in a metal. Where both functionals give a crystal no moments and a gap of over 0.15 eV, and r²SCAN shows that the coarser mesh displaces its structure, that is corrected in the same way.", "caveats": ["Elemental Ni's magnetic order and energy are in doubt, since its d orbitals have several states. In our tests in HSE06, a ferromagnet of lower symmetry lay 0.05 eV per atom below the cubic one that was compared."]}, "notes": ["PBE0 began from r²SCAN's result, and ran on a coarser k-mesh. Its energy is corrected to the usual mesh by the change that r²SCAN shows between the two, which in a metal leaves it uncertain by 5 to 20 meV per atom.", "Elemental Ni's magnetic order and energy are in doubt, since its d orbitals have several states. In our tests in HSE06, a ferromagnet of lower symmetry lay 0.05 eV per atom below the cubic one that was compared."], "values": {"volume_Å3_per_atom": 19.91, "density_g_per_cm3": 6.15, "formation_energy_eV_per_atom": -0.39, "band_gap_eV": 0.0, "magnetic_order": "none"}, "structure": {"cell": {"a": 6.903, "b": 4.332, "c": 5.327}, "sites": [["Y", "4c", 0.1823, 0.25, 0.1347], ["Ni", "4c", 0.0367, 0.25, 0.6296]], "relaxed_in": "PBE0", "starting_structure": "a measured one from the Crystallography Open Database", "before_relaxation": {"space_group": "Pnma", "cell": {"a": 7.156, "b": 4.124, "c": 5.515}, "sites": [["Y", "4c", 0.1798, 0.25, 0.1325], ["Ni", "4c", 0.0357, 0.25, 0.6233]]}}, "measured": ["Measured at an unlisted temperature: a = 7.156 Å, b = 4.124 Å and c = 5.515 Å (Klepp and Parthé, Acta Crystallographica B 36, 3093, 1980; COD 2106095). The relaxed volume is 2.1% smaller. In the measured cell, the relaxed fractional coordinates put every atom within 0.04 Å of its measured place. One Ni atom's 2 nearest Ni in the measured crystal lie at a mean of 2.52 Å, and in the relaxed one the same atoms lie at a mean of 2.62 Å. Either the calculation or the measurement may be at fault, since published coordinates are often much less sure than the cell."], "notes_on_the_results": {"notes": ["Relaxed YNi: space group Pnma, 8 atoms in the primitive cell, 19.91 Å³ per atom, 6.15 g/cm³", "Neighbours: Y has 7 Ni at 2.82 to 2.92 Å and 8 Y (4 at 3.56, 2 at 3.62 and 2 at 3.66 Å). Ni has 2 Ni at 2.62 Å and 7 Y at 2.82 to 2.92 Å.", "Formation energy: −0.390 eV per atom, from hcp Y (space group P6_3/mmc, ferromagnetic in the lowest state that our search found in PBE0, unlike the real metal) and fcc Ni (space group Fm-3m, antiferromagnetic in the lowest state that our search found in PBE0, unlike the real metal).", "Magnetism: no moments. No lower state with moments came from a search in r²SCAN, or from a start with high spins in PBE0.", "r²SCAN had relaxed the crystal to 20.09 Å³ per atom.", "Band gap (PBE0): none, so it is a metal."]}, "run_times": {"this_calculation": ["r²SCAN single point, 12 runs (8 atoms): from 6 s (90 k-points) to 27 s (200 k-points, spin-polarised, light settings) on 4 vCPUs, summing to 3.1 min.", "r²SCAN single point, 2 runs (16 atoms, 5×5×5 k-mesh, spin-polarised, light settings): 18 to 30 s each on 16 vCPUs.", "r²SCAN relaxation (8 atoms, 240 k-points, 5 steps): 7 s on 16 vCPUs (AMD EPYC).", "PBE0 single point, 3 runs (8 atoms, 90 k-points): from 51 s to 1.9 min (spin-polarised) on 16 vCPUs (AMD EPYC), summing to 4.4 min.", "PBE0 relaxation, 2 runs (8 atoms, 90 k-points): 99 s (2 steps) and 8.8 min (8 steps) on 16 vCPUs (AMD EPYC).", "Together these used 4.4 vCPU-hours."]}}